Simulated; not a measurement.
{"material": "amorphous Si₇₀P₂₁Ca₉ oxide", "family": "silicate glasses and oxynitrides", "design": {"base": "Si", "second": "Ca", "second_percent": 9, "third": "P", "third_percent": 21, "fourth": null, "fourth_percent": 0, "nitrogen": 0}, "nominal_atomic_percent": {"Ca": 2.99, "O": 66.83, "P": 6.97, "Si": 23.22}, "method": "One cell of this glass, which learned potentials quenched from the melt and DFT then relaxed. One cell's values scatter about the glass's. Springs kept the hot anions from pairing. So fast a quench leaves more disorder than a real glass has, and the composition may really crystallise or unmix. VASP then calculated the cells in r²SCAN+rVV10 at one k-point, without spin. A cell counts as relaxed if no force is over 0.15 eV/Å. A learned potential proposes how the ions follow a strain or a field, and directions in which it slides are pinned. That can leave one cell's modulus a fifth too high. The moduli are Voigt's averages, an upper bound. Neighbours are counted within 1.32 times the cation's usual distance to its three nearest anions, and their means are over the cations. The mean bond length averages each kind of bond's median. The formation energy is from the elements' crystals and molecules, whose runs had their own cutoff and k-meshes, with no correction. The electrons' responses are plain r²SCAN's. The spectrum is of independent electrons on a finer mesh, with the empty bands raised by HSE06's shift. Tauc's line is fitted where α is 30,000 to 200,000 per cm, and no gap is given where it ends well below the cells' lowest transitions. The index is at 633 nm, from ε∞ in a finite field, with that spectrum's dispersion.", "check_against_measurements": {"summary": "Against measurements on dense films and bulk glasses of oxides and oxynitrides, this method's mean error, and its root-mean-square error in a change, were: density 1% low and 5% (45 cases); Young's modulus 18% low and 21% (29 cases); index 1% high and 3% (34 cases); dielectric constant κ 3% low and 37% (76 cases); Tauc gap 13% low and 23% (31 cases, and 1 with no value). Over amorphous materials of all sorts, they were 1% high and 2% for 50 bond lengths, and 1% high and 13% for 53 coordination numbers. No formation energy or thermal conductivity was compared.", "properties": {"density": {"bar": "met", "least_change_taken_as_resolved": "12%"}, "Young's modulus": {"bar": "missed, with an error in a change of 21% (23% among films), against a bar of 11% and 64% for predicting no change", "least_change_taken_as_resolved": "26%"}, "refractive index": {"bar": "missed, with an error in a change of 4.1% among films, against a bar of 3.5% and 19% for predicting no change", "least_change_taken_as_resolved": "7%"}, "dielectric constant κ": {"bar": "missed, with an error in a change of 37% (45% among films), against a bar of 15% and 90% for predicting no change", "least_change_taken_as_resolved": "57%"}, "Tauc gap": {"bar": "missed, with an error in a change of 23%, against a bar of 9% and 39% for predicting no change", "least_change_taken_as_resolved": "26%"}, "mean bond length": {"bar": "missed, with an error in a change of 2.7% among films, against a bar of 2% and 22% for predicting no change", "least_change_taken_as_resolved": "4%"}, "mean coordination number": {"bar": "missed, with an error in a change of 13% (15% among films), against a bar of 10% and 69% for predicting no change", "least_change_taken_as_resolved": "17%"}}}, "atoms_in_the_cell": {"Ca": 3, "O": 69, "P": 8, "Si": 23}, "density_g_per_cm3": 2.502, "youngs_modulus_gpa": 58.738, "mean_coordination": 4.235, "mean_bond_length_angstrom": 1.709, "formation_energy_ev_per_atom": -2.847, "bulk_modulus_gpa": 46.825, "shear_modulus_gpa": 22.75, "failures": [], "structure_from_the_learned_potential": {"cubic_cell_side_angstrom": 11.188, "positions_angstrom": {"Ca": [[10.418, 0.491, 2.153], [7.539, 6.101, 2.51], [2.876, 3.905, 0.229]], "O": [[7.625, 5.506, 10.422], [1.792, 8.96, 2.77], [10.333, 4.919, 6.165], [4.378, 1.379, 4.858], [9.23, 1.878, 10.022], [9.263, 10.359, 7.803], [6.824, 3.02, 10.004], [5.821, 5.594, 5.599], [10.595, 9.12, 1.569], [8.703, 10.27, 1.171], [3.934, 9.035, 11.057], [5.111, 5.056, 10.469], [5.826, 7.328, 8.997], [9.984, 6.38, 9.652], [2.734, 5.801, 2.083], [6.179, 9.739, 0.616], [7.94, 4.636, 6.685], [4.321, 9.504, 2.244], [3.424, 4.815, 5.015], [6.792, 9.471, 7.974], [1.358, 6.918, 9.588], [3.546, 9.562, 4.707], [2.314, 10.625, 9.908], [2.731, 0.243, 3.1], [10.947, 8.205, 7.915], [0.539, 1.178, 9.426], [9.985, 2.598, 1.83], [6.797, 11.101, 2.724], [11.132, 0.411, 4.247], [4.317, 3.06, 1.651], [8.679, 10.145, 4.261], [7.225, 1.066, 0.416], [8.396, 7.721, 3.739], [4.902, 8.245, 6.636], [3.57, 6.439, 8.702], [0.689, 0.147, 0.521], [2.304, 2.729, 3.908], [2.472, 1.783, 10.923], [9.322, 8.514, 5.99], [9.427, 2.912, 5.571], [0.766, 4.445, 1.572], [2.182, 4.534, 9.384], [9.53, 5.107, 0.882], [0.254, 10.221, 6.336], [6.72, 4.143, 1.272], [6.255, 2.703, 3.526], [10.742, 8.636, 4.059], [4.733, 0.207, 10.317], [0.369, 6.784, 2.322], [8.422, 9.488, 10.109], [5.463, 7.447, 1.265], [4.479, 7.255, 4.246], [1.088, 5.102, 3.943], [11.093, 3.455, 10.699], [2.016, 0.645, 5.604], [6.17, 9.347, 4.636], [10.766, 8.737, 10.431], [7.338, 0.533, 9.009], [4.169, 9.508, 8.687], [10.567, 3.258, 8.152], [6.863, 0.696, 5.169], [1.576, 5.924, 7.256], [11.062, 1.45, 6.585], [8.766, 7.526, 0.564], [5.975, 2.978, 6.165], [8.52, 4.941, 4.228], [5.676, 4.826, 8.043], [5.382, 5.099, 3.13], [1.197, 3.485, 6.057]], "P": [[0.464, 0.426, 5.64], [9.243, 8.682, 4.462], [3.854, 10.288, 9.996], [5.003, 8.818, 1.026], [9.015, 4.438, 5.537], [2.088, 5.825, 8.627], [1.507, 0.714, 10.599], [1.335, 5.567, 2.479]], "Si": [[11.08, 7.568, 9.387], [5.034, 5.904, 9.055], [6.56, 4.366, 10.849], [4.677, 5.673, 4.47], [10.841, 3.196, 6.547], [7.965, 10.246, 8.78], [10.268, 9.354, 7.069], [9.458, 9.034, 0.233], [5.878, 1.968, 4.913], [2.01, 4.055, 4.819], [7.641, 1.634, 10.141], [7.081, 10.605, 4.226], [6.328, 4.479, 6.63], [0.308, 8.388, 2.61], [4.796, 8.6, 5.083], [3.044, 9.857, 3.198], [7.206, 10.861, 1.186], [10.661, 2.443, 9.52], [5.558, 3.628, 2.37], [9.022, 6.145, 10.909], [2.867, 1.285, 4.336], [5.44, 8.624, 8.101], [10.517, 3.79, 0.992]]}}, "structure_relaxed_by_dft": {"cubic_cell_side_angstrom": 11.202, "positions_angstrom": {"Ca": [[10.429, 0.513, 2.142], [7.583, 6.082, 2.531], [2.893, 3.899, 0.254]], "O": [[7.635, 5.51, 10.433], [1.796, 8.977, 2.77], [10.344, 4.929, 6.19], [4.382, 1.391, 4.851], [9.243, 1.855, 10.043], [9.271, 10.374, 7.797], [6.845, 3.023, 10.019], [5.825, 5.596, 5.604], [10.612, 9.128, 1.555], [8.712, 10.283, 1.17], [3.935, 9.058, 11.076], [5.122, 5.053, 10.488], [5.817, 7.342, 9.018], [9.994, 6.399, 9.662], [2.738, 5.796, 2.091], [6.191, 9.729, 0.627], [7.951, 4.643, 6.7], [4.332, 9.507, 2.242], [3.428, 4.816, 5.0], [6.801, 9.477, 7.987], [1.359, 6.941, 9.596], [3.552, 9.573, 4.708], [2.329, 10.654, 9.926], [2.747, 0.244, 3.083], [10.962, 8.223, 7.915], [0.546, 1.177, 9.448], [9.996, 2.625, 1.857], [6.793, 11.106, 2.728], [11.139, 0.42, 4.237], [4.332, 3.047, 1.666], [8.681, 10.145, 4.261], [7.228, 1.057, 0.413], [8.408, 7.722, 3.743], [4.899, 8.259, 6.651], [3.568, 6.423, 8.727], [0.691, 0.151, 0.52], [2.297, 2.732, 3.896], [2.471, 1.789, 10.942], [9.339, 8.52, 5.984], [9.437, 2.922, 5.592], [0.76, 4.471, 1.562], [2.15, 4.556, 9.444], [9.539, 5.125, 0.879], [0.242, 10.239, 6.317], [6.734, 4.137, 1.273], [6.28, 2.705, 3.535], [10.743, 8.655, 4.044], [4.744, 0.209, 10.359], [0.381, 6.798, 2.328], [8.434, 9.515, 10.118], [5.436, 7.439, 1.243], [4.49, 7.263, 4.251], [1.082, 5.098, 3.931], [11.089, 3.449, 10.72], [2.013, 0.639, 5.582], [6.177, 9.353, 4.646], [10.773, 8.759, 10.432], [7.343, 0.538, 9.011], [4.185, 9.537, 8.713], [10.584, 3.243, 8.166], [6.87, 0.693, 5.179], [1.584, 5.908, 7.288], [11.086, 1.45, 6.576], [8.769, 7.543, 0.559], [5.98, 2.984, 6.172], [8.542, 4.95, 4.256], [5.689, 4.838, 8.057], [5.399, 5.097, 3.133], [1.196, 3.494, 6.054]], "P": [[0.462, 0.428, 5.627], [9.25, 8.689, 4.458], [3.866, 10.309, 10.023], [5.006, 8.82, 1.025], [9.031, 4.446, 5.563], [2.083, 5.831, 8.662], [1.513, 0.719, 10.618], [1.335, 5.578, 2.477]], "Si": [[11.093, 7.588, 9.39], [5.041, 5.91, 9.076], [6.573, 4.367, 10.865], [4.686, 5.679, 4.467], [10.859, 3.197, 6.56], [7.976, 10.263, 8.782], [10.279, 9.369, 7.065], [9.466, 9.054, 0.228], [5.889, 1.97, 4.921], [2.01, 4.059, 4.813], [7.649, 1.627, 10.154], [7.084, 10.615, 4.231], [6.336, 4.487, 6.64], [0.311, 8.407, 2.604], [4.799, 8.609, 5.093], [3.056, 9.869, 3.194], [7.209, 10.868, 1.19], [10.67, 2.435, 9.538], [5.576, 3.624, 2.379], [9.028, 6.163, 10.918], [2.874, 1.288, 4.32], [5.443, 8.64, 8.113], [10.527, 3.807, 0.998]]}}, "run_times": ["melt and quench on the learned potential PET-MAD-S 1.6 (with VASP's single points, to correct its pressure), 6 runs (96 to 103 atoms): 6,326 to 9,126 s each on 4 vCPUs (AMD EPYC).", "r²SCAN+rVV10 relaxation in VASP, 6 runs (96 to 103 atoms): 228 to 824 s each on 16 vCPUs (AMD EPYC, Intel Xeon).", "r²SCAN response to a field in VASP, 4 runs (96 to 103 atoms): 1,224 to 2,839 s each on 16 vCPUs (AMD EPYC).", "r²SCAN response to a field in VASP (again, by damped steps, as the Born charges had missed their sum rule), 4 runs (96 to 103 atoms): 1,812 to 2,414 s each on 16 vCPUs (AMD EPYC).", "r²SCAN+rVV10 force constants in VASP, 4 runs (96 to 103 atoms): 394 to 751 s each on 16 vCPUs (AMD EPYC).", "r²SCAN+rVV10 elastic constants in VASP, 5 runs (96 to 103 atoms): 846 to 1,414 s each on 16 vCPUs (AMD EPYC).", "HSE06 levels in VASP, 4 runs (96 to 103 atoms): 159 to 360 s each on 16 vCPUs (AMD EPYC, Intel Xeon).", "r²SCAN optical spectrum in VASP, 4 runs (96 to 103 atoms): 516 to 1,106 s each on 16 vCPUs (AMD EPYC).", "r²SCAN+rVV10 elastic constants in VASP, with no result: 1,118 s on 16 vCPUs (AMD EPYC)."]}